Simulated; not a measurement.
{"material": "amorphous SiO₂/largely crystalline HfO₂ with an oxide layer of 50% Ge and 50% Ho", "family": "dipole layers between amorphous silica and largely crystalline hafnia", "design": {"dopant": "Ho", "codopant": "Ge", "share": 50}, "added_cations_1e14_per_cm2": {"Ge": 3.63, "Ho": 3.63}, "method": "Learned potentials made this structure. NEP89 quenched the two films, and PET-MAD relaxed them, and then, with every mass set to 25 u, melted the middle of the stack at 5000 K, held it at 3200 K for 4.5 ps, cooled it to 1400 K in 9 ps and then to 100 K, and relaxed it. r²SCAN in our DFT code at 500 eV (PAW, Γ point, dipole correction) then relaxed it for up to 12 steps, towards 0.12 eV/Å. Atoms tagged 0 stayed where the potentials put them, and those tagged 2 moved as one body. The undoped stacks' and crystalline oxides' values were calculated beforehand in our DFT code, with the same PAW files. A threshold shift is the vacuum step of a blank, which is the same stack with a layer of HfO₂, less this stack's. The learned potential is poor for open 4f shells, so it melted Y in place of Ho, and only the DFT relaxation tells the two apart. There Ho is trivalent, with its 4f electrons held in the core, so their levels are left out of the gap.", "check_against_measurements": "This method missed its check: for six elements, differences between mean shifts were 0.32 V off, where 0.25 was allowed and predicting no change gives 0.44. That supports a large change's direction, and not its size. The other quantities are unchecked. No measured shift was compared for Ge. No measured shift was compared for Ho.", "limits": "There is no silicon channel, gate metal or fixed charge, and the layer was put at the interface by hand. The potentials have no explicit long-range electrostatics. PET-MAD's energies favour large dipoles more than r²SCAN's do, so it probably exaggerates differences between layers. The slab's free faces can set its gap. The melt's height is fixed by an assumed volume for each oxide, which the added thickness mostly repeats.", "note": "This is one small glass. Its step scatters from glass to glass by 0.6 to 1.2 V, depending on the layer, so only the mean of many is a prediction. A state's shares are as our DFT code divides it among the atoms, and another division would give other shares.", "caution": "Some of these results are doubtful; see the notes after them.", "zero_of_the_shifts": "The blank only adds HfO₂ to HfO₂, which should shift nothing, yet its vacuum step lies 0.26 ± 0.05 V from that of the stack with no layer, for an unknown cause. So the zero of these shifts is unsure by about that much, and those from the blank were mostly more negative than the measured ones. This layer's mean shift is negative from the blank and positive from the stack with no layer, so the calculation doesn't show which way it moves a threshold.", "threshold_shift_of_all_cells_V": {"mean": -0.225, "standard_error": 0.069, "cells": 126, "mean_from_the_stack_with_no_layer": 0.033}, "r2SCAN": {"vacuum_step_hafnia_less_silica_eV": -1.806, "slab_gap_eV": 2.779, "highest_filled_state_shares": {"Si": 0.04, "O": 0.95, "Hf": 0.0, "Ho": 0.01, "Ge": 0.0}, "lowest_empty_state_shares": {"Si": 0.0, "O": 0.47, "Hf": 0.4, "Ho": 0.01, "Ge": 0.12}, "threshold_shift_V": 0.333, "largest_force_left_eV_per_angstrom": 0.077, "dopants": {"Ge": {"effective_coordination_number": 4.19, "oxygen_bond_angstrom": 1.784, "share_of_its_oxygens_on_Si": 0.13, "share_of_its_oxygens_on_Hf": 0.73}, "Ho": {"effective_coordination_number": 4.96, "oxygen_bond_angstrom": 2.248, "share_of_its_oxygens_on_Si": 0.52, "share_of_its_oxygens_on_Hf": 0.74}}, "Si_O_Si_bridges": 40, "oxygens_on_one_Si": 16, "O_O_bonds": 0}, "structure_from_the_learned_potentials": {"cell_angstrom": [10.5, 10.5, 29.0], "elements": "Si Si O O O O O Si O O Si O O O Si O O O Si O O Si Si O O O O Si O O O O Si O Si O Si O Si O O O O O Si O Si Si Si O O Si Si O O O O O O Si O O O O O Si O Si Si O Si O O O O Hf O Hf Hf Hf O O O O O O Hf Hf Hf O O O Hf Hf Hf O O O O O Hf O O O O Hf Hf O O Hf O Hf O O O Hf Hf O O O Hf Hf O O Hf O Hf Hf O Hf O Hf O O O O O O O O O O O O Ho O O O O O Ge Ge O O Ho O O Ho Ge O O O O O Ge Ho", "tags": "0001110101000000110010010001101100011110110111111000000001011011000101102221221221121121121221121121222211112222121212121211112221221111111122221111111111111111111111", "positions_angstrom": [[7.484, 8.54, 6.162], [7.099, 0.85, 6.151], [1.597, 6.34, 5.82], [4.303, 6.854, 16.173], [4.658, 5.999, 11.373], [6.548, 10.464, 14.695], [4.735, 9.194, 8.829], [4.07, 1.038, 12.502], [6.748, 2.186, 5.284], [0.099, 1.13, 11.262], [2.865, 2.581, 6.287], [6.34, 3.605, 7.395], [8.898, 7.745, 6.209], [1.711, 3.65, 5.85], [1.023, 4.974, 6.462], [5.766, 0.5, 7.051], [1.939, 6.313, 11.542], [7.167, 6.615, 11.522], [5.43, 6.338, 5.926], [4.28, 2.982, 5.647], [6.428, 4.116, 12.231], [6.027, 9.98, 8.301], [9.657, 0.68, 7.981], [8.945, 3.114, 10.807], [5.428, 6.012, 7.541], [2.886, 7.628, 7.777], [1.308, 4.886, 8.064], [3.202, 5.301, 11.272], [10.19, 7.58, 10.686], [9.919, 5.189, 6.27], [6.711, 0.363, 9.469], [2.443, 5.814, 17.804], [6.574, 5.019, 8.178], [10.076, 2.051, 8.775], [5.82, 3.424, 5.854], [1.245, 3.212, 10.108], [5.277, 9.498, 14.397], [5.872, 4.889, 17.327], [0.389, 6.719, 11.877], [6.456, 7.503, 5.496], [3.124, 4.271, 12.536], [8.783, 0.847, 15.209], [7.07, 8.876, 7.71], [2.598, 0.852, 11.889], [6.18, 5.409, 11.244], [6.412, 4.687, 9.757], [7.937, 0.401, 13.87], [3.617, 3.637, 13.926], [1.142, 1.193, 12.497], [3.097, 2.569, 7.887], [2.08, 8.963, 5.691], [1.762, 10.338, 6.521], [2.645, 7.499, 6.172], [8.332, 1.097, 7.171], [2.472, 10.2, 7.965], [7.482, 9.965, 5.351], [10.321, 6.966, 8.22], [1.794, 8.597, 9.675], [4.007, 6.961, 5.483], [0.174, 8.291, 9.271], [4.537, 10.061, 13.095], [2.395, 1.121, 5.766], [9.838, 9.71, 8.924], [3.268, 4.585, 9.814], [0.201, 0.15, 6.851], [9.241, 6.435, 7.099], [7.943, 5.784, 7.791], [10.297, 2.452, 10.33], [3.154, 8.936, 8.699], [6.895, 7.556, 17.813], [2.211, 3.741, 8.899], [5.884, 4.93, 5.198], [5.576, 4.152, 21.785], [5.578, 7.652, 21.779], [8.103, 0.658, 21.98], [8.632, 8.683, 17.449], [8.1, 7.656, 21.976], [4.319, 0.652, 23.363], [7.15, 4.21, 18.876], [9.569, 4.154, 23.374], [2.849, 7.649, 21.97], [1.833, 8.072, 14.986], [4.411, 8.76, 19.427], [0.328, 0.665, 21.781], [10.062, 5.451, 12.46], [1.64, 5.938, 20.128], [4.32, 4.15, 23.368], [6.952, 3.613, 14.129], [0.731, 9.755, 18.422], [5.609, 2.404, 23.742], [5.059, 1.659, 11.469], [0.325, 4.152, 21.792], [9.569, 7.655, 23.363], [0.118, 9.127, 14.546], [2.951, 4.36, 19.709], [3.17, 2.398, 23.797], [1.844, 9.252, 20.062], [7.314, 2.594, 20.068], [0.361, 9.406, 23.726], [5.602, 1.065, 18.806], [1.737, 9.402, 22.258], [0.327, 7.651, 21.781], [2.853, 0.655, 21.972], [3.17, 9.4, 23.784], [1.025, 3.772, 18.932], [0.384, 5.701, 18.23], [6.483, 6.825, 15.887], [8.326, 7.837, 15.656], [8.419, 5.91, 23.796], [9.572, 0.656, 23.366], [5.58, 0.662, 21.783], [1.733, 2.402, 22.271], [2.884, 2.47, 20.227], [5.608, 9.403, 23.73], [0.356, 2.407, 16.653], [6.985, 5.904, 22.268], [3.925, 4.844, 16.538], [8.1, 4.155, 21.988], [4.299, 6.084, 19.673], [3.17, 5.905, 23.794], [5.98, 7.562, 19.68], [6.988, 9.406, 22.266], [1.952, 0.86, 18.236], [10.174, 7.573, 18.369], [7.413, 0.664, 19.346], [2.383, 8.515, 17.644], [4.318, 7.649, 23.358], [1.733, 5.899, 22.27], [8.422, 9.405, 23.794], [2.846, 7.528, 19.403], [0.359, 5.907, 23.742], [6.985, 2.406, 22.273], [0.017, 7.682, 13.184], [7.295, 5.616, 14.573], [6.995, 9.314, 20.101], [6.347, 2.407, 15.629], [7.012, 5.792, 20.039], [8.962, 4.682, 18.16], [10.377, 9.466, 16.557], [8.185, 2.415, 17.537], [8.421, 2.404, 23.802], [5.609, 5.903, 23.735], [0.361, 2.402, 23.745], [2.849, 4.151, 21.985], [6.974, 2.117, 10.723], [0.879, 0.075, 13.644], [7.368, 10.358, 17.353], [3.921, 2.063, 13.815], [4.932, 4.344, 14.665], [1.006, 2.602, 13.237], [7.451, 1.273, 16.306], [1.643, 2.526, 17.834], [8.876, 3.596, 15.034], [4.282, 9.509, 15.698], [3.863, 0.543, 19.801], [0.113, 5.02, 16.378], [9.384, 10.197, 18.913], [8.171, 7.308, 13.172], [3.134, 8.238, 16.068], [2.565, 4.155, 15.099], [5.959, 8.008, 14.294], [3.29, 3.309, 17.754], [8.662, 9.562, 13.344], [7.571, 1.728, 13.023], [9.456, 3.555, 16.714], [0.394, 4.315, 14.125]]}, "structure_after_r2SCAN": {"cell_angstrom": [10.5, 10.5, 29.0], "elements": "Si Si O O O O O Si O O Si O O O Si O O O Si O O Si Si O O O O Si O O O O Si O Si O Si O Si O O O O O Si O Si Si Si O O Si Si O O O O O O Si O O O O O Si O Si Si O Si O O O O Hf O Hf Hf Hf O O O O O O Hf Hf Hf O O O Hf Hf Hf O O O O O Hf O O O O Hf Hf O O Hf O Hf O O O Hf Hf O O O Hf Hf O O Hf O Hf Hf O Hf O Hf O O O O O O O O O O O O Ho O O O O O Ge Ge O O Ho O O Ho Ge O O O O O Ge Ho", "tags": "0001110101000000110010010001101100011110110111111000000001011011000101102221221221121121121221121121222211112222121212121211112221221111111122221111111111111111111111", "positions_angstrom": [[7.484, 8.54, 6.162], [7.099, 0.85, 6.151], [1.597, 6.34, 5.82], [4.564, 6.92, 16.003], [4.773, 6.062, 11.273], [6.806, 10.494, 14.481], [4.735, 9.194, 8.829], [4.209, 1.099, 12.428], [6.748, 2.186, 5.284], [0.196, 1.174, 11.238], [2.865, 2.581, 6.287], [6.34, 3.605, 7.395], [8.898, 7.745, 6.209], [1.711, 3.65, 5.85], [1.023, 4.974, 6.462], [5.766, 0.5, 7.051], [2.051, 6.263, 11.474], [7.299, 6.664, 11.386], [5.43, 6.338, 5.926], [4.28, 2.982, 5.647], [6.569, 4.186, 12.166], [6.027, 9.98, 8.301], [9.657, 0.68, 7.981], [9.029, 3.186, 10.789], [5.428, 6.012, 7.541], [2.886, 7.628, 7.777], [1.308, 4.886, 8.064], [3.348, 5.305, 11.17], [10.224, 7.573, 10.677], [9.919, 5.189, 6.27], [6.723, 0.376, 9.458], [2.69, 5.874, 17.624], [6.574, 5.019, 8.178], [10.076, 2.051, 8.775], [5.82, 3.424, 5.854], [1.305, 3.234, 10.083], [5.526, 9.542, 14.202], [6.128, 4.909, 17.162], [0.529, 6.73, 11.807], [6.456, 7.503, 5.496], [3.364, 4.247, 12.401], [9.053, 0.852, 14.982], [7.07, 8.876, 7.71], [2.75, 0.922, 11.769], [6.295, 5.464, 11.185], [6.458, 4.653, 9.739], [8.184, 0.426, 13.643], [3.819, 3.652, 13.815], [1.306, 1.277, 12.409], [3.097, 2.569, 7.887], [2.08, 8.963, 5.691], [1.762, 10.338, 6.521], [2.645, 7.499, 6.172], [8.332, 1.097, 7.171], [2.472, 10.2, 7.965], [7.482, 9.965, 5.351], [10.321, 6.966, 8.22], [1.798, 8.595, 9.677], [4.007, 6.961, 5.483], [0.178, 8.295, 9.253], [4.726, 10.112, 12.937], [2.395, 1.121, 5.766], [9.838, 9.709, 8.928], [3.354, 4.602, 9.715], [0.201, 0.15, 6.851], [9.241, 6.435, 7.099], [7.943, 5.784, 7.791], [10.359, 2.49, 10.311], [3.154, 8.936, 8.699], [7.184, 7.557, 17.633], [2.249, 3.754, 8.865], [5.884, 4.93, 5.198], [5.845, 4.152, 21.591], [5.847, 7.653, 21.584], [8.372, 0.659, 21.785], [8.914, 8.685, 17.296], [8.37, 7.657, 21.782], [4.588, 0.653, 23.168], [7.393, 4.222, 18.69], [9.838, 4.155, 23.18], [3.118, 7.65, 21.775], [2.089, 8.194, 14.806], [4.679, 8.752, 19.243], [0.598, 0.666, 21.587], [10.128, 5.523, 12.424], [1.925, 5.948, 19.953], [4.59, 4.151, 23.174], [7.21, 3.647, 13.987], [0.992, 9.796, 18.262], [5.878, 2.405, 23.548], [5.197, 1.823, 11.46], [0.594, 4.153, 21.597], [9.838, 7.656, 23.169], [0.316, 9.198, 14.41], [3.254, 4.374, 19.54], [3.439, 2.399, 23.603], [2.13, 9.265, 19.88], [7.538, 2.6, 19.879], [0.63, 9.408, 23.531], [5.849, 1.006, 18.615], [2.007, 9.404, 22.064], [0.596, 7.652, 21.587], [3.122, 0.656, 21.778], [3.44, 9.401, 23.589], [1.33, 3.778, 18.78], [0.646, 5.702, 18.103], [6.748, 6.904, 15.686], [8.593, 7.904, 15.466], [8.689, 5.911, 23.602], [9.842, 0.657, 23.172], [5.849, 0.663, 21.589], [2.002, 2.403, 22.077], [3.23, 2.477, 20.04], [5.878, 9.404, 23.536], [0.627, 2.404, 16.521], [7.254, 5.905, 22.074], [4.178, 4.911, 16.369], [8.37, 4.156, 21.794], [4.575, 6.074, 19.466], [3.44, 5.906, 23.6], [6.253, 7.571, 19.48], [7.257, 9.408, 22.072], [2.246, 0.885, 18.094], [10.468, 7.587, 18.208], [7.665, 0.674, 19.149], [2.664, 8.585, 17.464], [4.587, 7.65, 23.164], [2.002, 5.9, 22.076], [8.691, 9.406, 23.6], [3.109, 7.539, 19.19], [0.629, 5.908, 23.548], [7.254, 2.407, 22.079], [0.275, 7.703, 13.111], [7.54, 5.666, 14.407], [7.273, 9.306, 19.909], [6.626, 2.414, 15.464], [7.286, 5.795, 19.859], [9.225, 4.676, 18.023], [10.637, 9.495, 16.419], [8.47, 2.393, 17.364], [8.69, 2.406, 23.608], [5.878, 5.904, 23.54], [0.63, 2.403, 23.551], [3.119, 4.152, 21.791], [7.056, 2.192, 10.6], [1.09, 0.182, 13.582], [7.655, 10.36, 17.154], [4.009, 2.054, 13.784], [5.164, 4.312, 14.537], [1.188, 2.708, 13.107], [7.739, 1.271, 16.107], [1.942, 2.546, 17.664], [9.14, 3.63, 14.906], [4.576, 9.56, 15.536], [4.104, 0.523, 19.614], [0.382, 5.022, 16.249], [9.64, 10.204, 18.754], [8.421, 7.328, 12.969], [3.397, 8.311, 15.879], [2.78, 4.269, 14.946], [6.205, 8.052, 14.087], [3.564, 3.347, 17.553], [8.904, 9.58, 13.125], [7.776, 1.767, 12.84], [9.732, 3.553, 16.58], [0.61, 4.411, 14.024]]}, "notes_on_the_results": {"known_limit": "Where our DFT code holds a lanthanide's 4f shell in the core, it uses pslibrary's PAW files with an added f projector. That projector was set by agreement with VASP, so a repeat in VASP isn't wholly independent. "}, "run_times": ["melt and quench of 2 cells with the learned potential PET-MAD, 64 runs (166 atoms): 2,345 to 5,804 s each on 4 vCPUs (AMD EPYC, Intel Xeon).", "r²SCAN relaxation in our DFT code, 127 runs (166 atoms): 104 to 1,293 s each on 16 vCPUs (AMD EPYC, Intel Xeon).", "HSE06 single point in our DFT code, 4 runs (166 atoms): 643 to 992 s each on 16 vCPUs (AMD EPYC)."]}